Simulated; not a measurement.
{"formula": "Ca3Mg2Zn7", "space_group": "R-3m", "property": "optical response and colour of a metal", "method": {"name": "r²SCAN", "program": "dft", "known_error": "In our tests on 21 metals, its reflectance near 633 nm missed the measured one by 4 percentage points in the median, but by 19 to 28 in copper, TiN and AuAl₂, and in an earlier test by 38 in VN."}, "notes": ["The spectrum is that of independent particles, without local fields or spin–orbit coupling. The free electrons' damping isn't calculated, but taken as 0.1 eV. The transitions between bands are smeared by 0.1 eV, and their lifetimes, which would smooth peaks and dips, are left out.", "A reflectance is a flat surface's at normal incidence, and the colour is that of its mirror reflection in daylight. They and ε are means over polarisations. The film is free-standing and has that mean ε, and the sunlight is AM1.5G. The sphere is far smaller than the wavelength, and a value for a range is a mean over photon energy.", "The lowest plasmon is taken as the first energy at which ε₁ rises through zero with an ε₂ under 2, or under 5 if that zero is sharp. The strongest peak of energy loss can lie far higher. Over 8 eV ε₁ often grazes zero, so the plasmon can be many eV wide, and another zero could have counted. Its energy hasn't been tested against measurement."], "structure": {"cell": {"a": 5.577, "c": 26.305}, "sites": [["Ca", "3a", 0, 0, 0], ["Ca", "6c", 0, 0, 0.1407], ["Mg", "6c", 0, 0, 0.3336], ["Zn", "3b", 0, 0, 0.5], ["Zn", "18h", 0.1645, 0.8355, 0.2473]], "relaxed_in": "r²SCAN", "starting_structure": "a calculated one from the Alexandria database"}, "values": {"unscreened_plasma_energy_of_free_electrons_eV": 5.36, "least_unscreened_plasma_energy_over_polarisations_eV": 5.21, "polarisation_of_plasmon_and_onset": "none, as they are those of the mean ε", "lowest_plasmon_eV": 11.84, "interband_onset_eV": null, "reflectance_percent": {"450 nm": 65, "550 nm": 73, "633 nm": 73, "650 nm": 75}, "permittivity_at_633_nm": {"ε1": -15, "ε2": 13}, "interband_ε2": {"0.5 eV": 79, "0.75 eV": 51, "1 eV": 43, "1.25 eV": 30, "1.5 eV": 23, "2 eV": 13, "3 eV": 6.5, "5 eV": 4.5}, "plasmonic_quality_−ε1/ε2_at_633_nm": 1.1, "colour_CIELAB": {"L*": 88, "a*": -2, "b*": 5, "C*": 6}, "sunlight_absorbed_by_an_opaque_piece_percent": 25, "daylight_through_a_10_nm_film_percent": 30, "width_of_hyperbolic_range_eV": 0.0, "absorption_of_a_small_sphere_in_water_um2_per_um3": {"400 to 700 nm": 22, "700 to 1350 nm": 3.2}, "mean_interband_ε2_from_800_to_2500_nm": 42}, "ground_state": {"method": "r²SCAN", "program": "dft", "energy_above_hull_meV_per_atom": 24, "magnetic_order": "none"}, "notes_on_the_results": {"notes": ["The free electrons' plasma energy is 5.36 eV (5.4 across c and 5.2 along c). With the transitions between bands, the lowest plasmon lies at 11.84 eV, where the mean ε₁ rises through zero and ε₂, with the free electrons' part, is 0.42.", "The mean ε₂ of the transitions between bands is already over 1 at 0.3 eV, the lowest energy that is looked at, so no onset is given. A clear window, in which it stays under 1 just above the plasmon, is looked for only where the plasmon lies under 5 eV.", "At 633 nm, depending on the polarisation, it reflects 72% across c and 77% along c, a contrast of 6 points by the unrounded values.", "The absorption of a small sphere of it in water has no strong, clear peak between 0.5 and 5 eV, but rises to 116 μm² per μm³ by 5 eV. The sphere's plasmon needs ε₁ near −3.5 and a small ε₂."]}, "run_times": {"this_property": ["r²SCAN single point with independent-particle optics (12 atoms, 256 k-points, 155 bands, k·p interpolation between the k-points): 1.9 min on 4 vCPUs (AMD EPYC)."]}}